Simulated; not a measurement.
{"formula": "BiOSe", "space_group": "I4/mmm", "property": "surface energy and band edges", "of": {"face": "(1 0 1)", "termination": "Bi, with O at 0.31 Å beneath it as cut"}, "method": {"name": "r²SCAN on a slab, with HSE06 for the band edges that are marked so", "program": "dft", "known_error": "In our tests on ten faces, ionisation energies were on average 0.4 eV off in HSE06 and 0.8 in r²SCAN, and up to 1.1 and 1.7 too low (MgO), and seven faces' affinities 0.3 and 0.4 eV off on average, and up to 0.9 and 1.2; the surface energy is untested."}, "notes": ["The cut breaks 12.5 Bi–Se (3.18 Å) and 6.2 Bi–O (2.36 Å) bonds per nm², for the two new faces together.", "The slab is bare and stoichiometric. A learned potential (PET-OMat) chose its cut and starting positions, from which r²SCAN relaxed it, with its middle held. A reconstruction may have been missed.", "The remaining notes are on the crystal's structure and ground state.", "With spin–orbit coupling a gap in r²SCAN is usually too narrow, so it needn't be nearer the real one than the gap without."], "caution": "Some of these results are doubtful; see the notes after them.", "values": {"surface_energy_J_per_m2": 0.39, "ionisation_energy_eV": 4.13, "electron_affinity_eV": 3.49, "ionisation_energy_hse06_eV": 4.37, "electron_affinity_hse06_eV": 3.33, "gap_at_face_eV": 0.64, "tensile_surface_stress_averaged_over_directions_N_per_m": 1.3, "outer_atoms_move_out_from_slab_middle_A": {"Bi": -0.23}}, "structure": {"cell": {"a": 3.994, "c": 15.541}, "sites": [["Bi", "4e", 0, 0, 0.1694], ["O", "4d", 0, 0.5, 0.25], ["Se", "4e", 0, 0, 0.4245]], "relaxed_in": "r²SCAN", "starting_structure": "a calculated one from the Alexandria database", "slab": {"atoms": 36, "thickness_A": 23.2, "surface_cell": {"a": 3.99, "b": 8.27, "gamma": 104.0}}}, "ground_state": {"method": "r²SCAN", "program": "dft", "energy_above_hull_meV_per_atom": 39, "magnetic_order": "none"}, "notes_on_the_results": {"notes": ["The surface stress isn't converged with thickness: a thinner slab gives 1.6 N/m.", "The values leave out spin–orbit coupling, which takes the crystal's gap from 0.64 to 0.51 eV, and can move both band edges.", "The remaining notes are on the crystal's structure and ground state.", "Spin–orbit coupling narrows the gap in r²SCAN little, if at all. In our tests on such compounds of Pb, Bi or Po, that gap was typically 20 to 30% narrower than HSE06's, which may itself be too wide."]}, "run_times": {"this_property": ["The learned potential PET-OMat, first guess at the structure, which DFT may not use (6 atoms): 8 s on 4 vCPUs (AMD EPYC).", "The learned potential PET-OMat, screening and relaxations of candidate slabs, 3 runs (at most 128 atoms): from 29 s (1 face) to 3.6 min (12 faces) on 16 vCPUs (Intel Xeon), summing to 4.8 min.", "r²SCAN relaxation in a fixed cell, 9 runs (cell with vacuum): from 23 s (30 atoms, 12 k-points, 7 steps) to 2.5 min (42 atoms, 40 k-points, 9 steps) on 16 vCPUs (AMD EPYC), summing to 8.9 min.", "r²SCAN single point, 8 runs (cell with vacuum): from 15 s (30 atoms, 20 k-points) to 91 s (42 atoms, 84 k-points) on 16 vCPUs (AMD EPYC), summing to 5.8 min.", "r²SCAN single point, 8 runs: from 14 s (6 atoms, 264 k-points) to 84 s (6 atoms, 1,764 k-points) on 4 vCPUs (AMD EPYC), summing to 4.6 min.", "r²SCAN single point with band energies, 3 runs (cell with vacuum): from 56 s (42 atoms, 24 k-points, bands at 24 k-points) to 62 s (36 atoms, 32 k-points, bands at 32 k-points) on 16 vCPUs (AMD EPYC), summing to 3.0 min.", "r²SCAN single point with band energies, 2 runs (6 atoms, bands at 1 k-point): 7 s (147 k-points) and 7 s (144 k-points) on 4 vCPUs (AMD EPYC).", "HSE06 single point with band energies (6 atoms, 147 k-points, bands at 5 k-points): 20 s on 16 vCPUs (AMD EPYC).", "HSE06 single point, 4 runs (cell with vacuum): from 6.5 min (24 atoms, 10 k-points) to 35 min (30 atoms, 12 k-points) on 16 vCPUs (AMD EPYC), summing to 72 min.", "Together these used 26 vCPU-hours.", "These runs were for 4 cuts of its faces together."]}}